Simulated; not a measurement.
{"formula": "BiTeI", "space_group": "P2_1/m", "property": "point defect", "of": {"defect": "N on Te's site"}, "method": {"name": "HSE06 supercell at one k-point, with the atoms held where r²SCAN+rVV10 left them after a search in PBEsol, and corrected for its size", "program": "VASP 6.6.1, with our DFT code for the band gap and the permittivities, and pydefect 0.10.1 for the correction", "known_error": "Only two deep acceptors' levels were checked, which were 0.06 and 0.13 eV deeper than measured; it binds localised holes less deeply than our study in r²SCAN, by up to 2 eV in the widest gaps."}, "notes": ["Charges from +1 to −1 were calculated, in a supercell of 48 atoms whose images lie 13.5 Å apart. There, at one mean-value k-point, away from Γ, VASP relaxed eight defect structures with PBEsol, and then, with r²SCAN+rVV10, the best at each charge that the defect held. A relaxation stops, often at its first step in the second functional, once it is predicted to gain under 4 meV more in the first or 8 meV in the second, and that gain is counted. One that runs out of steps may have up to 50 meV left. The size correction (after Kumagai and Oba) uses a static permittivity of 8 to 36 by axis.", "Only the nearest neighbours are listed, so longer bonds may be left out.", "The remaining notes are on the crystal's structure and ground state.", "Without spin–orbit coupling, the gap in r²SCAN+rVV10 of a compound of Pb, Bi or Po can be far wider than the real one, as it is in PbTe and Bi₂Te₃.", "With spin–orbit coupling a gap in r²SCAN+rVV10 is usually too narrow, so it needn't be nearer the real one than the gap without."], "values": {"host_band_gap_eV": 1.73, "stable_charges": [0, -1], "further_charges_may_be_stable": true, "transition_levels": [{"charges": "0/-1", "above_valence_band_eV": 0.05, "below_conduction_band_eV": 1.68}]}, "structure": {"cell": {"a": 6.97, "b": 4.36, "c": 7.677, "beta": 90.81}, "sites": [["Bi", "2e", 0.0129, 0.25, 0.2288], ["Te", "2e", 0.7359, 0.25, 0.9208], ["I", "2e", 0.273, 0.25, 0.5887]], "relaxed_in": "r²SCAN+rVV10", "starting_structure": "a calculated one from the Alexandria database"}, "ground_state": {"method": "r²SCAN+rVV10", "program": "our DFT code", "energy_above_hull_meV_per_atom": 10, "magnetic_order": "none"}, "notes_on_the_results": {"notes": ["VASP then ran HSE06 on two of the defect's structures and on the perfect cell, with the atoms held. Those are the states that were stable in r²SCAN or might become so, and the hybrid hasn't tested any other charge. The valence-band top is the perfect cell's highest level, moved by r²SCAN's step from its k-point to the true top, and the gap of 1.7 eV is HSE06's by our DFT code. These values leave out spin–orbit coupling, which narrows the ground state's gap by 1.02 eV.", "As the Fermi level rises through the gap, the defect's charge goes from 0 to −1. (0/−1) lies 0.05 eV above the valence-band top and 1.68 eV below the conduction-band bottom. No positive state was found to be stable in the gap (but no starting structure put a second hole into the first one's distortion).", "Counting from the valence-band top, the study from r²SCAN+rVV10's energies, in the same gap, has (0/−1) at 0.07 eV. That study's energy at a charge of 0 isn't plain r²SCAN's, whose self-interaction tends to spread a carrier. The trapped hole's energy is taken from its orbital, as calculated in the same structure without that carrier.", "At a charge of −1, it has 3 Bi at 2.22 Å, where Te had 3 Bi at 3.03 Å, and lies 1.1 Å off the site. At a charge of 0, with one unpaired electron and 58% of the atoms' spin on one N, it has 3 Bi at 2.27 to 2.29 Å, where Te had 3 Bi at 3.03 Å, and lies 1.2 Å off the site.", "The remaining notes are on the crystal's structure and ground state.", "The crystal lies 10 meV per atom above another structure of this formula, one from the Materials Project in space group P3m1."]}, "run_times": {"this_property": ["Our DFT code, r²SCAN single point, 2 runs (6 atoms): 10 s (48 k-points) and 14 s (168 k-points) on 4 vCPUs (Intel Xeon).", "Our DFT code, r²SCAN single point with band energies, 4 runs (6 atoms): from 11 s (105 k-points, bands at 4 k-points) to 26 s (48 k-points, bands at 95 k-points) on 4 vCPUs (Intel Xeon), summing to 65 s.", "Our DFT code, HSE06 single point with band energies (6 atoms, 48 k-points, bands at 5 k-points): 60 s on 16 vCPUs (AMD EPYC).", "Our DFT code, r²SCAN DFPT Γ-point phonons, permittivity and Born charges with their ground state (6 atoms, 72 k-points, 270-point k-mesh for the density and further k-points of its own for the field's response): 55 s on 16 vCPUs (AMD EPYC).", "pydefect, finite-size charge corrections, 11 runs: 2 to 6 s each on 4 vCPUs, summing to 45 s.", "Its runs, timed or not, include those on the perfect crystal, and the semilocal search for the defect's structures."]}}